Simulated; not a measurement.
{"formula": "La2Mg2In3", "space_group": "Cmcm", "property": "relaxed structure and formation energy", "method": {"name": "r²SCAN", "program": "dft", "known_error": "On alloys and other crystals with few anions or none in our tests, it missed measured formation enthalpies by 0.05 eV per atom and volumes by 1.5% on average. Its competing phases and elements may have used any of our builds. Put on one zero, their energies agreed within 0.13 meV per atom in nine of ten, but about one magnetic run in fifty ended in another state."}, "notes": ["A learned potential took the relaxation's first steps, and DFT finished it. No distortion of lower symmetry was looked for, except any that an order of spins or orbitals brings, so the crystal may be unstable against one.", "The hull is built from a list of measured and predicted phases of these elements, in the same method. Most of those were relaxed by a learned potential and then loosely by DFT, which in a few left the potential's cell as it was.", "The states at the Fermi level are averaged over about 0.1 eV.", "A label such as La1 counts that element's sites, in the structure's order.", "The formation energy is relative to double hcp La, hcp Mg and tetragonal In.", "Our list of phases has no other structure of this formula, so none was compared."], "structure": {"cell": {"a": 4.786, "b": 20.904, "c": 7.865}, "sites": [["La", "4c", 0, 0.0504, 0.25], ["La", "4c", 0, 0.8455, 0.25], ["Mg", "8f", 0, 0.3097, 0.5569], ["In", "4c", 0, 0.2234, 0.25], ["In", "8f", 0, 0.4388, 0.069]], "relaxed_in": "r²SCAN", "before_relaxation": {"source": "a calculated one from the Alexandria database", "space_group": "Cmcm", "cell": {"a": 4.801, "b": 20.941, "c": 7.856}, "sites": [["La", "4c", 0, 0.0502, 0.25], ["La", "4c", 0, 0.8448, 0.25], ["Mg", "8f", 0, 0.3097, 0.5569], ["In", "4c", 0, 0.223, 0.25], ["In", "8f", 0, 0.4381, 0.0673]]}}, "values": {"formation_energy_eV_per_atom": -0.546, "energy_above_hull_meV_per_atom": 9, "cohesive_energy_eV_per_atom": 3.19, "band_gap_eV": 0.0, "states_at_fermi_level_per_eV_per_atom": 0.34, "unenhanced_sommerfeld_coefficient_mJ_per_K2_per_mol_of_atoms": 0.8, "density_g_per_cm3": 5.66, "volume_Å3_per_atom": 28.1, "magnetic_order": "none", "dimensions_of_bonding": 3, "is_polar": false, "nearest_neighbours_Å": {"In–In": 2.78, "Mg–In": 2.87, "La–In": 3.4}, "neighbours": {"La1": "9 In (4 at 3.47, 1 at 3.62 and 4 at 3.63 Å) and 4 Mg at 4.07 Å", "La2": "6 In (4 at 3.40 and 2 at 3.50 Å) and 6 Mg (4 at 3.48 and 2 at 3.58 Å)", "Mg": "4 In (1 at 2.87, 2 at 2.92 and 1 at 3.01 Å), 1 Mg at 3.04 Å and 5 La (2 at 3.48, 1 at 3.58 and 2 at 4.07 Å) [2 more Mg at 3.57 Å]", "In1": "6 Mg (4 at 2.92 and 2 at 3.01 Å) and 3 La (2 at 3.50 and 1 at 3.62 Å)", "In2": "2 In at 2.78 and 2.85 Å, 1 Mg at 2.87 Å and 6 La (2 at 3.40, 2 at 3.47 and 2 at 3.63 Å)"}, "lowest_mixture_of_other_formulas": [{"formula": "La3Mg4In4", "space_group": "Immm", "share_of_atoms": 0.786, "formation_energy_eV_per_atom": -0.523, "structure_is_from": "Alexandria"}, {"formula": "LaIn2", "space_group": "Imma", "share_of_atoms": 0.214, "formation_energy_eV_per_atom": -0.67, "structure_is_from": "the Materials Project"}], "energy_above_that_mixture_meV_per_atom": 9}, "notes_on_the_results": {"notes": ["The relaxed crystal is itself among the listed phases, one from Alexandria.", "No lower state came from starting with parallel or opposed spins."]}, "run_times": {"relaxation_and_ground_state": ["The learned potential PET-MAD, first guess at the structure, which DFT may not use (14 atoms): 12 s on 4 vCPUs (AMD EPYC).", "r²SCAN single point, 3 runs (14 atoms): from 22 s (135 k-points, light settings) to 34 s (36 k-points, spin-polarised) on 4 vCPUs (AMD EPYC), summing to 83 s.", "r²SCAN single point, 8 runs: from 12 s (14 atoms, 135 k-points, spin-polarised, light settings) to 38 s (28 atoms, 72 k-points, spin-polarised, light settings) on 16 vCPUs (AMD EPYC), summing to 2.5 min.", "r²SCAN relaxation (14 atoms, 135 k-points, 5 steps): 18 s on 16 vCPUs (AMD EPYC).", "r²SCAN single point with band energies (14 atoms, 135 k-points, bands at 152 k-points): 18 s on 16 vCPUs (AMD EPYC).", "Together these used 56 vCPU-minutes."]}}